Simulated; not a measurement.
{"formula": "SrCrSi4O10", "space_group": "P4/ncc", "property": "vacancy", "of": {"defect": "O vacancy", "site": ["O", "8f", 0.5365, 0.4635, 0.25], "charge": 0}, "method": {"name": "r²SCAN+U (U = 1 eV on Cr) supercell, relaxed in a fixed cell", "program": "dft", "known_error": ""}, "notes": ["It is in an antiferromagnetic supercell of 128 atoms that repeats every 10.6 Å.", "With a U, the energy of elemental O has a shift that is fitted to measured formation enthalpies.", "In the compound the chemical potential of O is at most its element's, and wherever it is lower, the vacancy costs less by as much.", "Only the neutral defect was calculated, though in a crystal with a gap a charged one may cost less.", "An element's sites are numbered in the order in which the structure lists them.", "The remaining notes are on the crystal's structure and ground state.", "In our tests on oxides, the gap in r²SCAN with a U missed measured ones by 0.5 eV on average, and was about as often too wide as too narrow.", "r²SCAN+U can choose the wrong magnetic order, or give one to a crystal that really has none."], "caution": "Some of these results are doubtful; see the notes after them.", "values": {"formation_energy_with_its_atom_put_in_its_element_eV": 5.68, "element_as": "O₂'s fitted energy", "change_of_net_moment_muB": 0.0}, "structure": {"origin_choice": 2, "cell": {"a": 7.469, "c": 15.612}, "sites": [["Sr", "4b", 0.75, 0.25, 0], ["Cr", "4c", 0.25, 0.25, 0.0859], ["Si", "16g", 0.0089, 0.0731, 0.3494], ["O", "8f", 0.5365, 0.4635, 0.25], ["O", "16g", 0.0018, 0.2114, 0.8685], ["O", "16g", 0.0105, 0.1318, 0.0858]], "relaxed_in": "r²SCAN+U (U = 1 eV on Cr)", "starting_structure": "a measured one from the Crystallography Open Database"}, "ground_state": {"method": "r²SCAN+U", "program": "dft", "energy_above_hull_meV_per_atom": 3, "magnetic_order": "antiferromagnetic", "kind_of_order_is_decided_in_this_method": false}, "notes_on_the_results": {"notes": ["Of the sites that DFT relaxed, the cheapest is O1.", "Relaxing moves the nearest atoms: 2 Si by 0.39 Å inwards. The distances that shorten by 0.4 Å or more, to under 3.6 Å, are 1 Si–Si from 3.22 to 2.44 Å, 4 O–Si from 4.06 to 3.42 Å and 2 O–Si from 4.14 to 3.44 Å.", "The crystal's gap in r²SCAN+U is 3.23 eV, and the vacancy leaves no level deep in it, and no free electrons or holes. Its filled levels lie in the valence band or near it, so any electrons that it frees lie that low, which doesn't rule out a deep donor.", "Taken as a simple anion's, the vacancy frees two electrons. A U can hold them on single atoms, so relaxations were started with them on chosen atoms, and with none chosen. In the lowest, no single atom with a U takes up much of them. Every start ended in that state. Other placements may be lower.", "A learned potential (PET-OMat) gave DFT its first guesses, and found no other low minimum by pushing the atoms around this vacancy. Also relaxed: O3, 0.14 eV higher (its largest move is Cr's 0.23 Å and its shortest new contact is Cr–Si at 2.82 Å); O2, 0.29 eV higher (its largest move is O's 0.37 Å and its shortest new contact is Si–Si at 2.49 Å).", "The remaining notes are on the crystal's structure and ground state.", "The lowest calculated mixture of competing phases rests on the fitted energy of Cr, with which that metal's compounds are usually off by 0.1 eV for each of its atoms, and seldom by over 0.3. Alloys and other metal-rich compounds of Cr are left out in r²SCAN+U, and one of them might lower the mixture.", "The magnetic order is undecided, since the lowest states are too close to rank with confidence.", "The gap depends on the order: in r²SCAN+U and on the same k-points, another state, with a net moment of 2.0 μB per formula unit, has a gap that is 0.13 eV narrower."]}, "run_times": {"this_property": ["The learned potential PET-OMat, relaxations of a supercell with a vacancy (127 atoms, 3 defect positions): 6.3 min on 16 vCPUs (AMD EPYC).", "r²SCAN+U relaxation in a fixed cell, 7 runs (4 k-points, spin-polarised): from 54 s to 3.8 min (both of those: 127 atoms, 6 steps) on 16 vCPUs, summing to 15 min.", "r²SCAN+U single point, 4 runs (spin-polarised): from 9 s (64 atoms, 8 k-points) to 98 s (127 atoms, 8 k-points) on 16 vCPUs, summing to 3.4 min.", "Together these used 6.7 vCPU-hours.", "Its runs, timed or not, include those on the perfect crystal, but not any shared ones behind its element's energy."]}}